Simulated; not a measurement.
{"formula": "Zr5Ga4", "space_group": "P6_3/mcm", "property": "phonon spectrum", "method": {"name": "harmonic phonons by finite displacements in r²SCAN", "program": "Our DFT code for the forces and phonopy 4.13 for the interpolation, with our own scripts for the force constants and sums", "known_error": "In our tests of r²SCAN, 11 of 136 crystals with a measured structure had an imaginary mode, and in 7 crystals whose lowest mode was at 20i to 73i cm⁻¹, VASP's lay within 9 cm⁻¹ of it."}, "notes": ["The force constants are from frozen waves at 4 distinct wavevectors, on a superlattice that is at least 11 Å across.", "The k-mesh stands for a supercell 46 Å across, and not the 48 or more that we aim at in a metal, to keep within our limits on one calculation's memory and time. The softest waves were calculated again with more k-points.", "Its magnetic state has less symmetry than its space group, as has any distortion that comes with it, which can split modes, and where it makes two kinds of one named point, the softer is listed.", "The electrons are smeared by 0.15 eV, which weakens any anomaly that comes from the Fermi surface.", "The zone's boundary is listed only where a wave doubles the cell.", "The k-points can move a metal's low modes far: in our tests a denser mesh raised one by half in one metal, and made a large imaginary one real in another.", "The spectrum is that of this magnetic state, and weak moments that the real metal lacks could hide an instability.", "The dispersion's lines are in the reciprocal axes of the conventional cell, and run from Γ up to the wave that doubles the primitive cell. A point with * is interpolated, which is least sure for the lowest branches, and can make a real mode imaginary. A mode with * that lies below the lowest calculated one may be the interpolation's own error.", "A negative frequency is an imaginary one."], "caution": "Some of these results are doubtful; see the notes after them.", "values": {"has_imaginary_modes": true, "most_imaginary_frequency_cm-1": -23, "most_imaginary_at": "M", "highest_frequency_cm-1": 253, "optical_frequencies_at_gamma_cm-1": [48, 48, 78, 78, 89, 89, 96, 96, 96, 104, 117, 117, 121, 124, 124, 128, 129, 132, 133, 137, 137, 139, 139, 143, 143, 148, 167, 167, 171, 171, 172, 172, 176, 176, 178, 178, 182, 185, 195, 196, 198, 198, 203, 205, 205, 213, 218, 218, 243, 243, 253], "frequencies_at_zone_boundary_cm-1": {"M": [-23, 56, 58, 69, 70, 73, 74, 79, 84, 92, 97, 102, 106, 108, 110, 113, 121, 126, 127, 132, 132, 134, 140, 143, 146, 147, 151, 154, 158, 161, 164, 165, 166, 170, 170, 172, 172, 176, 180, 190, 193, 193, 195, 196, 197, 198, 202, 203, 204, 219, 220, 243, 244, 251], "A": [38, 38, 47, 47, 79, 80, 81, 81, 81, 81, 99, 99, 100, 100, 117, 121, 129, 131, 133, 137, 137, 140, 140, 140, 141, 141, 143, 144, 144, 145, 145, 146, 156, 156, 156, 156, 178, 179, 184, 184, 185, 185, 200, 200, 200, 200, 212, 213, 230, 230, 230, 230, 233, 233], "L": [51, 53, 55, 59, 69, 70, 92, 95, 97, 98, 102, 102, 103, 104, 106, 110, 111, 112, 115, 116, 127, 129, 133, 136, 140, 140, 141, 143, 148, 148, 148, 152, 164, 165, 165, 165, 179, 181, 181, 181, 184, 185, 196, 197, 199, 200, 204, 205, 232, 232, 235, 235, 236, 236]}, "dispersion_cm-1": {"(ζ, 0, 0)": {"ζ = 0": [0, 0, 0, 48, 48, 78, 78, 89, 89, 96, 96, 96, 104, 117, 117, 121, 124, 124, 128, 129, 132, 133, 137, 137, 139, 139, 143, 143, 148, 167, 167, 171, 171, 172, 172, 176, 176, 178, 178, 182, 185, 195, 196, 197, 197, 203, 205, 205, 213, 218, 218, 243, 243, 253], "ζ = 1/4*": [-17, 31, 56, 58, 60, 73, 78, 80, 81, 89, 98, 104, 105, 105, 114, 117, 124, 125, 129, 132, 137, 138, 139, 144, 145, 146, 147, 147, 150, 153, 160, 167, 169, 170, 172, 172, 178, 180, 184, 187, 189, 192, 194, 197, 199, 200, 202, 204, 208, 219, 219, 243, 244, 252], "ζ = 1/2": [-23, 56, 58, 69, 70, 73, 74, 79, 84, 92, 97, 102, 106, 108, 110, 113, 121, 126, 127, 132, 132, 134, 140, 143, 146, 147, 151, 154, 158, 161, 164, 165, 166, 170, 170, 172, 172, 176, 180, 190, 193, 193, 195, 196, 197, 198, 202, 203, 204, 219, 220, 243, 244, 251]}, "(ζ, ζ, 0)": {"ζ = 0": [0, 0, 0, 48, 48, 78, 78, 89, 89, 96, 96, 96, 104, 117, 117, 121, 124, 124, 128, 129, 132, 133, 137, 137, 139, 139, 143, 143, 148, 167, 167, 171, 171, 172, 172, 176, 176, 178, 178, 182, 185, 195, 196, 197, 197, 203, 205, 205, 213, 218, 218, 243, 243, 253], "ζ = 1/3*": [-24, 55, 55, 70, 70, 77, 81, 81, 89, 93, 93, 96, 106, 107, 107, 117, 119, 127, 127, 133, 133, 140, 140, 146, 149, 150, 150, 150, 151, 161, 161, 167, 167, 167, 168, 168, 169, 187, 187, 188, 188, 191, 191, 197, 197, 200, 200, 204, 204, 219, 219, 244, 244, 250], "ζ = 1/2": [-23, 56, 58, 69, 70, 73, 74, 79, 84, 92, 97, 102, 106, 108, 110, 113, 121, 126, 127, 132, 132, 134, 140, 143, 146, 147, 151, 154, 158, 161, 164, 165, 166, 170, 170, 172, 172, 176, 180, 190, 193, 193, 195, 196, 197, 198, 202, 203, 204, 219, 220, 243, 244, 251]}, "(0, 0, ζ)": {"ζ = 0": [0, 0, 0, 48, 48, 78, 78, 89, 89, 96, 96, 96, 104, 117, 117, 121, 124, 124, 128, 129, 132, 133, 137, 137, 139, 139, 143, 143, 148, 167, 167, 171, 171, 172, 172, 176, 176, 178, 178, 182, 185, 195, 196, 197, 197, 203, 205, 205, 213, 218, 218, 243, 243, 253], "ζ = 1/4*": [-23, -23, 63, 63, 70, 76, 76, 80, 87, 87, 100, 100, 103, 118, 119, 119, 123, 123, 124, 124, 127, 130, 130, 135, 141, 141, 143, 143, 149, 157, 163, 163, 169, 170, 170, 172, 182, 182, 182, 183, 183, 184, 198, 198, 204, 204, 205, 212, 212, 219, 219, 240, 240, 248], "ζ = 1/2": [38, 38, 47, 47, 79, 80, 81, 81, 81, 81, 99, 99, 100, 100, 117, 121, 129, 131, 133, 137, 137, 140, 140, 140, 141, 141, 143, 144, 144, 145, 145, 146, 156, 156, 156, 156, 178, 179, 184, 184, 185, 185, 200, 200, 200, 200, 212, 213, 230, 230, 230, 230, 233, 233]}}, "density_of_states": {"bin_width_cm-1": 20, "percent_of_modes": [0, 1, 3, 7, 8, 11, 12, 14, 12, 14, 7, 5, 4], "percent_imaginary": 0.5}, "mean_frequency_cm-1": null, "zero_point_energy_meV_per_atom": null, "vibrational_entropy_J_per_K_mol_atoms": null, "isochoric_heat_capacity_J_per_K_mol_atoms": null}, "structure": {"cell": {"a": 8.378, "c": 5.759}, "sites": [["Zr", "4d", "1/3", "2/3", 0], ["Zr", "6g", 0.2746, 0, 0.25], ["Ga", "2b", 0, 0, 0], ["Ga", "6g", 0.6206, 0, 0.25]], "relaxed_in": "r²SCAN", "starting_structure": "a calculated one from the Materials Project"}, "ground_state": {"method": "r²SCAN", "program": "our DFT code", "energy_above_hull_meV_per_atom": 49, "magnetic_order": "antiferromagnetic"}, "notes_on_the_results": {"notes": ["There are imaginary modes at 1 of the 4 wavevectors that were calculated. The lowest calculated mode is 23i cm⁻¹ at M. It has 51% of its kinetic energy on Zr and 49% on Ga, and moves the atoms mostly along c. So in r²SCAN the crystal would distort at 0 K, but that functional can invent such a mode in a magnetic metal. In our test it gave a stable ferromagnet (hcp Co) a mode of about 250i cm⁻¹ in two codes, where PBEsol has a real one at 266 cm⁻¹.", "The sums over the modes don't count as values, since they need every mode to be real. With every imaginary mode, which is 0.5% of all, taken as a real one of the same size, the sums over the zone give a mean frequency of 146 cm⁻¹, a zero-point energy of 27.2 meV per atom, and at 298 K an entropy of 36.4 and a heat capacity of 23.8 J/(K·mol of atoms).", "The forces are those of its calculated antiferromagnetic order at 0 K.", "The remaining notes are on the crystal's structure and ground state.", "Only some starts reach its moments, and DFT often gives such a metal moments that the real one lacks, so this one's may not be real."]}, "run_times": {"this_property": ["Our DFT code, r²SCAN single point, 20 runs (36 atoms, spin-polarised): from 91 s to 19 min (both of those: 144 k-points) on 16 vCPUs, summing to 4.0 h.", "Our DFT code, r²SCAN single point, 49 runs (72 atoms, spin-polarised): from 7.9 min (72 k-points) to 56 min (120 k-points) on 32 vCPUs, summing to 19 h.", "phonopy, phonon spectrum and thermal properties from given force constants (18 atoms): 2 s on 4 vCPUs (AMD EPYC).", "phonopy, phonon density of states from given force constants (18 atoms): 2 s on 4 vCPUs (AMD EPYC).", "phonopy, phonon dispersion from given force constants (18 atoms): 1 s on 4 vCPUs (AMD EPYC).", "Together these used 657 vCPU-hours."]}}